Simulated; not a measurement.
{"formula": "ScRu", "space_group": "Pm-3m", "property": "relaxed structure and ground state", "method": {"name": "PBE0", "program": "dft", "in_general": "The crystal is relaxed with density functional theory in a plane-wave PAW code, using PBE0, a hybrid functional with a quarter of exact exchange, with spin. DFT starts from a learned potential's guess (PET-MAD or PET-OMat) where that lies near the starting structure, and from the starting structure too where the guess goes far. A few collinear magnetic orders are tried wherever a moment survives, and the relaxation keeps the starting symmetry unless such an order lowers it. All this is at 0 K, for perfectly ordered crystals, without zero-point energy, spin–orbit coupling, a Hubbard U or long-range dispersion forces. Here r²SCAN relaxes each crystal first and searches its magnetic orders. PBE0 then relaxes it again on a coarser k-mesh, and its energy is corrected to the usual mesh by the change that r²SCAN shows between the two. In HSE06, where we tested it, that leaves an error of about 2 meV per atom in an insulator, and up to 20 in a metal. Where both functionals give a crystal no moments and a gap of over 0.15 eV, and r²SCAN shows that the coarser mesh displaces its structure, that is corrected in the same way."}, "notes": ["PBE0 began from r²SCAN's result, and ran on a coarser k-mesh. Its energy is corrected to the usual mesh by the change that r²SCAN shows between the two, which in a metal leaves it uncertain by 5 to 20 meV per atom."], "structure": {"cell": {"a": 3.188}, "sites": [["Sc", "1a", 0, 0, 0], ["Ru", "1b", 0.5, 0.5, 0.5]], "relaxed_in": "PBE0", "starting_structure": "a measured one from the Crystallography Open Database", "before_relaxation": {"space_group": "Pm-3m", "cell": {"a": 3.203}, "sites": [["Sc", "1a", 0, 0, 0], ["Ru", "1b", 0.5, 0.5, 0.5]]}}, "values": {"volume_Å3_per_atom": 16.21, "density_g_per_cm3": 7.48, "formation_energy_eV_per_atom": -0.687, "band_gap_eV": 0.0, "magnetic_order": "none"}, "measured": ["Measured at an unlisted temperature: a = 3.203 Å (Transactions of the Metallurgical Society of AIME 224, 1082, 1962; COD 1523180). The relaxed volume is 1.4% smaller."], "notes_on_the_results": {"notes": ["Relaxed ScRu: space group Pm-3m, 2 atoms in the primitive cell, 16.21 Å³ per atom, 7.48 g/cm³", "Neighbours: Sc has 8 Ru at 2.76 Å and 6 Sc at 3.19 Å. Ru has 8 Sc at 2.76 Å and 6 Ru at 3.19 Å.", "Formation energy: −0.687 eV per atom, from hcp Sc (space group P6_3/mmc, ferromagnetic in the lowest state that our search found in PBE0, unlike the real metal) and hcp Ru (space group P6_3/mmc).", "Magnetism: no moments. No lower state with moments came from a search in r²SCAN, or from a start with high spins in PBE0.", "r²SCAN had relaxed the crystal to 16.28 Å³ per atom.", "Band gap (PBE0): none, so it is a metal."]}, "run_times": {"this_calculation": ["r²SCAN single point, 11 runs: from 2 s (2 atoms, 13×13×13 k-mesh, light settings) to 30 s (4 atoms, 1,024 k-points, spin-polarised, light settings) on 4 vCPUs, summing to 87 s.", "r²SCAN relaxation, 2 runs (2 atoms, 4 steps): 7 s (2,916 k-points) and 19 s (6,912 k-points) on 4 vCPUs (Intel Xeon).", "PBE0 single point, 3 runs (2 atoms, 1,372 k-points): from 34 s to 86 s (spin-polarised) on 16 vCPUs, summing to 2.9 min.", "PBE0 relaxation (2 atoms, 1,372 k-points, 4 steps): 3.1 min on 16 vCPUs (Intel Xeon).", "Together these used 1.7 vCPU-hours."]}}